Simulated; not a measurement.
{"property": "core-level binding energies and their shifts (XPS)", "surface": "bare monoclinic HfO₂(001)", "species": "MoF6 (molybdenum hexafluoride), adsorbed whole. Its Mo is bonded to 1 O of the surface; 2 of its F are each bonded to 1 Hf of the surface; 1 of its F is bonded to 2 Hf of the surface. Within the slab 1 Hf–O bond opened and 1 Hf–O bond formed.", "structure_from": "r²SCAN+rVV10 in our DFT code relaxed it, after a search with a learned potential. It's the lowest structure found in which the adsorbate stays whole, but the search also met a lower product of a reaction. In that functional it lies at -3.10 eV from the clean slab and the free adsorbate.", "series": ["Core levels after adsorption of compounds of Mo on bare monoclinic HfO₂(001), changing the ligands", "Core levels after adsorption of the compounds MF6 on bare monoclinic HfO₂(001), changing the central atom M", "Core levels after adsorption of MoF6 on monoclinic HfO₂(001), changing how the surface is ended"], "slab": "The slab was cut from the bulk crystal, with 4 trilayers, of which the lowest is held. Its back is bare and relaxed. Here its cell has 64 O, 32 Hf, Mo and 6 F in all, on 1.06 nm², which makes 0.95 of the added species per nm². The clean face is metastable, as a rearranged form of a slab of 96 atoms lies about 0.4 eV lower in r²SCAN+rVV10.", "definition": "A binding energy is the energy that takes one electron out of that atom's core shell, with the other electrons relaxed and the nuclei held, as in the main line of an X-ray photoelectron spectrum (XPS). It counts from the clean face's vacuum level, with the substrate's own lines held where they are on the clean face, as spectra are aligned in practice. A measured spectrum counts from the sample's Fermi level, and so lies several eV lower, so it's the distances between the lines here, the substrate's included, that compare with one. A shift is this line less the other, so that a positive one is a higher binding energy. Its initial-state part is the change in the depth of the shell's Kohn–Sham level without a hole, and its final-state part is the rest, which is negative where the hole is better screened. Satellites, multiplets and vibrations are left out.", "method": "Plane-wave PAW DFT in VASP 6.6.1, in r²SCAN, HSE06 and PBEsol, all on that one structure, with a cutoff of 450 eV, real-space projectors, Gaussian smearing of 0.05 eV, the Γ point, and the Coulomb kernel cut off across the vacuum. The PAW files are O, Hf_sv_GW, Mo_sv and F. Each energy is the difference of two self-consistent total energies, with and without the hole (ΔSCF). The hole is spherical and has no spin, and the rest of the core is frozen. The runs have no spin. The electron leaves the slab. Our own classical correction turns the thin slab, with a hole in every cell, into a thick solid with one hole. It treats the hole as a charge in a layered dielectric (after Komsa and Pasquarello, Phys. Rev. Lett. 110, 095505, 2013), whose permittivity is the slab's own answer to a field in r²SCAN. With a hole the bands' fillings are held, with few or no empty bands, so VASP's warnings of too few bands and of their order are expected. The energy is minimised until a step gains under 3 meV, or for at most 16 steps (twice, if those still gain over 30), in PBEsol from the ground state's orbitals, and then in each other functional from the last one's. That aims at the state which grows out of the ground state, though where the hole pulls an empty level down, electrons can drift into it. Charges are Bader's, from critic2, and count the hole's own. They're only a rough guide to a shift, since a hole makes its atom's basin swell, and the border between two atoms of one element moves easily. So a species' gain of Bader electrons overstates what the hole draws from the slab, most of all where its atom is bonded to the surface. A bond here is a distance within about 0.4 Å of the sum of two covalent radii.", "scale": "", "known_errors": "Our lab check was on OH, water and small molecules on oxides, half of them on TiO₂. r²SCAN missed 14 measured shifts between two lines of one element in one sample by 0.30 eV on average, or 11% of their mean size (HSE06 by 0.31 eV and PBEsol by 0.29 eV), and by 1.1 at most, and had the right sign in 14 of the 14 of 0.2 eV or more. It missed 4 distances between lines of unlike elements by 0.34 eV on average, or 0.16% (HSE06 by 0.26 eV and PBEsol by 0.53 eV), and by 0.5 at most. That met our own marks. It had no case like this one, with such a species on this sort of substrate, so these values' errors may be larger. A transition metal's own line in a compound is less sure: r²SCAN missed 6 measured shifts of Ti, Cr, Fe and Co between gases by 0.45 eV on average, or 18% (HSE06 by 0.30 eV). The scale of Mo and Hf is set in a metallic crystal, and carries over to other materials less well. On such scales r²SCAN's binding energies of gases were off from measurements by -0.1 to +0.1 eV for Sn, -1.2 to -0.3 eV for Ti, -1.1 to -0.3 eV for Cr, +0.3 to +0.4 eV for Fe and +0.2 to +0.9 eV for Co (at most 0.3%), and no other element was tested. A distance between such a line and another element's has that error too, and shifts between like compounds should be surer. On the molecules by which we chose the PAW files, r²SCAN's shifts differed on average from those of all-electron PySCF, whose whole core relaxes, by 0.17 eV for Mo (3%; 4 molecules; 0.04 eV in the final-state part alone), 0.03 eV for F (3%; 8 molecules; 0.01 eV in the final-state part alone), 0.04 eV for Hf (2%; 3 molecules; 0.25 eV in the final-state part alone) and 0.03 eV for O (2%; 8 molecules; 0.05 eV in the final-state part alone). In tests on a few insulators and semiconductors, a line moved by 0.03 eV on average and 0.16 at most with the holes twice as far apart, at the same coverage (21 holes, in PBEsol); by 0.03 eV on average and 0.10 at most with a thicker slab (9 holes, in PBEsol); by 0.01 eV on average and 0.08 at most with a finer k-mesh (15 holes, in PBEsol); by 0.03 eV on average and 0.13 at most with a cutoff of 600 eV and exact projectors (9 holes, in r²SCAN). Between our thin slabs of one compound, the distance of the substrate's own lines from each other varies by up to about 0.4 eV (0.7 in SrTiO₃). No shift of a surface species from a free molecule was checked against measurements, and such a one also has the error of the face's vacuum level. The lines are for this coverage, and include the field of the species in the other cells. In three PBEsol tests outside metals, a quarter of the coverage moved a line by 0.14 to 0.37 eV, or 14 to 27% of the species' change to the vacuum level. A line also depends on its structure: bonds 0.02 Å shorter moved one molecule's Hf 4f by 0.22 eV.", "doubts_on_the_structure": ["It counts as whole, but has 1 Mo–F bond stretched by over 18%, and so has gone part of the way to a reaction."], "not_calculated": "The lines of 1 further sort of atom in or beside the species.", "substrate": {"about": "Its own lines are of a hole on one atom near the clean slab's middle, which is only 5 Å under its outermost atoms, moved by their initial-state shifts to the mean of that element's atoms there.", "binding_energy_eV": {"Hf 4f7/2": {"r²SCAN": 22.11, "HSE06": 22.1, "PBEsol": 21.76}, "O 1s": {"r²SCAN": 536.05, "HSE06": 536.04, "PBEsol": 536.18}}, "standard_deviation_of_those_atoms'_levels_in_r²SCAN_eV": {"Hf": 0.02, "O": 0.19}, "electronic_permittivity_in_the_slab's_middle_in_r²SCAN": 4.2, "change_of_the_vacuum_level_from_the_clean_face's_in_r²SCAN_eV": 0.46}, "lines": [{"line": "Mo 3d5/2", "atom": "Mo1", "which_is": "Mo in MoF6, bonded to 6 F, and to O of the surface", "atoms_like_it_with_itself": 1, "bond_lengths_ang": {"F": [1.81, 1.81, 1.84, 2.02, 2.03, 2.21], "surface O": [1.79]}, "height_over_the_clean_face's_outermost_heavy_atom_ang": 1.5, "rerun": "So r²SCAN and HSE06 were run again from r²SCAN's own ground state, which stops sooner, with less of that transfer, and those are the values here. Where a transfer is real, the first value may be the better one. PBEsol's correction for the images takes the new dipole too. At first r²SCAN gave 239.90 eV.", "doubt": "Its energy was slow to settle, probably as electrons drifted into a level that the hole pulls down. So every functional's value may include some or all of that transfer, and a measured line may be split, or lie higher. The functionals differ by over 1 eV, which is far more than usual.", "binding_energy_eV": {"r²SCAN": 240.24, "HSE06": 241.36, "PBEsol": 239.55}, "shifts": [{"from": "free MoF6's Mo bonded to 6 F", "eV": {"r²SCAN": -3.43, "HSE06": -3.47, "PBEsol": -3.36}, "initial-state_part_in_r²SCAN_eV": -0.96, "final-state_part_in_r²SCAN_eV": -2.47}], "in_r²SCAN": {"bader_charge_without_and_with_the_hole_e": [3.05, 2.72], "species'_gain_of_bader_electrons_with_the_hole": 0.75, "correction_for_the_hole's_images_already_included_eV": 3.03}}, {"line": "F 1s", "atom": "F2", "which_is": "F in MoF6, bonded to Mo, and to 2 Hf of the surface", "atoms_like_it_with_itself": 1, "bond_lengths_ang": {"Mo": [2.21], "surface Hf": [2.23, 2.49]}, "height_over_the_clean_face's_outermost_heavy_atom_ang": 0.5, "binding_energy_eV": {"r²SCAN": 691.03, "HSE06": 691.01, "PBEsol": 690.97}, "shifts": [{"from": "free MoF6's F bonded to Mo", "eV": {"r²SCAN": -2.11, "HSE06": -2.2, "PBEsol": -2.12}, "initial-state_part_in_r²SCAN_eV": -0.98, "final-state_part_in_r²SCAN_eV": -1.13}], "in_r²SCAN": {"bader_charge_without_and_with_the_hole_e": [-0.74, -0.03], "species'_gain_of_bader_electrons_with_the_hole": 0.19, "correction_for_the_hole's_images_already_included_eV": 3.09}}, {"line": "F 1s", "atom": "F3", "which_is": "F in MoF6, bonded to Mo, and to Hf of the surface", "atoms_like_it_with_itself": 2, "bond_lengths_ang": {"Mo": [2.03], "surface Hf": [2.18]}, "height_over_the_clean_face's_outermost_heavy_atom_ang": 1.0, "binding_energy_eV": {"r²SCAN": 690.93, "HSE06": 690.98, "PBEsol": 690.9}, "shifts": [{"from": "free MoF6's F bonded to Mo", "eV": {"r²SCAN": -2.21, "HSE06": -2.23, "PBEsol": -2.19}, "initial-state_part_in_r²SCAN_eV": -1.04, "final-state_part_in_r²SCAN_eV": -1.17}], "in_r²SCAN": {"bader_charge_without_and_with_the_hole_e": [-0.67, 0.0], "species'_gain_of_bader_electrons_with_the_hole": 0.22, "correction_for_the_hole's_images_already_included_eV": 3.14}}, {"line": "F 1s", "atom": "F4", "which_is": "F in MoF6, bonded to Mo", "atoms_like_it_with_itself": 1, "bond_lengths_ang": {"Mo": [1.84]}, "height_over_the_clean_face's_outermost_heavy_atom_ang": 2.8, "doubt": "Its energy was slow to settle, probably as electrons drifted into a level that the hole pulls down. So every functional's value may include some or all of that transfer, and a measured line may be split, or lie higher. ", "binding_energy_eV": {"r²SCAN": 690.58, "HSE06": 690.69, "PBEsol": 690.56}, "shifts": [{"from": "free MoF6's F bonded to Mo", "eV": {"r²SCAN": -2.56, "HSE06": -2.52, "PBEsol": -2.53}, "initial-state_part_in_r²SCAN_eV": -1.07, "final-state_part_in_r²SCAN_eV": -1.49}], "in_r²SCAN": {"bader_charge_without_and_with_the_hole_e": [-0.53, 0.06], "species'_gain_of_bader_electrons_with_the_hole": 0.39, "correction_for_the_hole's_images_already_included_eV": 3.36}}, {"line": "F 1s", "atom": "F5", "which_is": "F in MoF6, bonded to Mo", "atoms_like_it_with_itself": 2, "bond_lengths_ang": {"Mo": [1.81]}, "height_over_the_clean_face's_outermost_heavy_atom_ang": 2.0, "doubt": "Its energy was slow to settle, probably as electrons drifted into a level that the hole pulls down. So every functional's value may include some or all of that transfer, and a measured line may be split, or lie higher. ", "binding_energy_eV": {"r²SCAN": 691.28, "HSE06": 691.4, "PBEsol": 691.24}, "shifts": [{"from": "free MoF6's F bonded to Mo", "eV": {"r²SCAN": -1.86, "HSE06": -1.81, "PBEsol": -1.86}, "initial-state_part_in_r²SCAN_eV": -0.23, "final-state_part_in_r²SCAN_eV": -1.63}], "in_r²SCAN": {"bader_charge_without_and_with_the_hole_e": [-0.52, 0.06], "species'_gain_of_bader_electrons_with_the_hole": 0.35, "range_of_the_like_atoms'_initial-state_shifts_from_this_one_eV": [0.0, 0.14], "correction_for_the_hole's_images_already_included_eV": 3.23}}, {"line": "Hf 4f7/2", "atom": "Hf6", "which_is": "surface Hf bonded to 5 O, and to 2 F of the species", "atoms_like_it_with_itself": 1, "bond_lengths_ang": {"O": [1.97, 1.99, 2.08, 2.31, 2.39], "species F": [2.18, 2.23]}, "height_over_the_clean_face's_outermost_heavy_atom_ang": -0.9, "binding_energy_eV": {"r²SCAN": 22.64, "HSE06": 22.67, "PBEsol": 22.25}, "shifts": [{"from": "the substrate's own line", "eV": {"r²SCAN": 0.52, "HSE06": 0.57, "PBEsol": 0.49}, "initial-state_part_in_r²SCAN_eV": 0.33, "final-state_part_in_r²SCAN_eV": 0.19}], "in_r²SCAN": {"bader_charge_without_and_with_the_hole_e": [2.65, 2.81], "correction_for_the_hole's_images_already_included_eV": 2.91}}, {"line": "O 1s", "atom": "O7", "which_is": "surface O bonded to 2 Hf, and to Mo of the species", "atoms_like_it_with_itself": 1, "bond_lengths_ang": {"Hf": [2.29, 2.39], "species Mo": [1.79]}, "height_over_the_clean_face's_outermost_heavy_atom_ang": -0.3, "doubt": "Its energy was slow to settle, probably as electrons drifted into a level that the hole pulls down. So every functional's value may include some or all of that transfer, and a measured line may be split, or lie higher. ", "binding_energy_eV": {"r²SCAN": 537.37, "HSE06": 537.54, "PBEsol": 537.39}, "shifts": [{"from": "the substrate's own line", "eV": {"r²SCAN": 1.32, "HSE06": 1.49, "PBEsol": 1.21}, "initial-state_part_in_r²SCAN_eV": 1.46, "final-state_part_in_r²SCAN_eV": -0.14}], "in_r²SCAN": {"bader_charge_without_and_with_the_hole_e": [-1.0, -0.67], "correction_for_the_hole's_images_already_included_eV": 3.12}}, {"line": "Hf 4f7/2", "atom": "Hf8", "which_is": "surface Hf bonded to 6 O, and to F of the species", "atoms_like_it_with_itself": 2, "bond_lengths_ang": {"O": [1.99, 2.04, 2.05, 2.14, 2.19, 2.8], "species F": [2.49]}, "height_over_the_clean_face's_outermost_heavy_atom_ang": -1.0, "binding_energy_eV": {"r²SCAN": 22.1, "HSE06": 22.11, "PBEsol": 21.76}, "shifts": [{"from": "the substrate's own line", "eV": {"r²SCAN": -0.01, "HSE06": 0.01, "PBEsol": 0.01}, "initial-state_part_in_r²SCAN_eV": -0.17, "final-state_part_in_r²SCAN_eV": 0.16}], "in_r²SCAN": {"bader_charge_without_and_with_the_hole_e": [2.63, 2.77], "range_of_the_like_atoms'_initial-state_shifts_from_this_one_eV": [0.0, 0.26], "correction_for_the_hole's_images_already_included_eV": 2.89}}, {"line": "O 1s", "atom": "O9", "which_is": "surface O bonded to 4 Hf", "atoms_like_it_with_itself": 1, "bond_lengths_ang": {"Hf": [2.05, 2.13, 2.31, 2.51]}, "height_over_the_clean_face's_outermost_heavy_atom_ang": -2.7, "binding_energy_eV": {"r²SCAN": 536.09, "HSE06": 536.1, "PBEsol": 536.2}, "shifts": [{"from": "the substrate's own line", "eV": {"r²SCAN": 0.04, "HSE06": 0.06, "PBEsol": 0.02}, "initial-state_part_in_r²SCAN_eV": 0.05, "final-state_part_in_r²SCAN_eV": -0.01}], "in_r²SCAN": {"bader_charge_without_and_with_the_hole_e": [-1.34, -0.82], "correction_for_the_hole's_images_already_included_eV": 2.8}}], "agreement_of_the_functionals": {"shifts_whose_sign_they_agree_on": 7, "shifts_whose_sign_they_disagree_on": 0, "other_shifts_within_0.1_eV_of_zero_in_one_or_more": 2, "their_mean_span": "0.08 eV, or 5% of the shifts' mean size"}, "clean_face's_top_atoms'_binding_energies_in_r²SCAN_eV": ["O bonded to 2 Hf, 0.3 Å deep: 535.15", "Hf bonded to 5 O, 0.9 Å deep: 22.14", "Hf bonded to 6 O, 1.1 Å deep: 21.97", "O bonded to 3 Hf, 1.7 Å deep: 536.33", "O bonded to 4 Hf, 2.0 Å deep: 536.36", "O bonded to 4 Hf, 2.6 Å deep: 536.13"], "structure": {"about": "In Å, with z along the outward normal. The atoms with lines are numbered, and the rest of the species and the slab's nearest atoms follow.", "cell_ang": [[10.179, 0.0, 0.0], [0.0, 10.368, 0.0], [0.0, 0.0, 23.0]], "atoms": ["Mo1 0.00 0.00 0.00", "F2 0.28 -1.98 -0.93", "F3 1.95 -0.19 -0.50", "F4 0.70 -1.02 1.37", "F5 -1.56 -0.77 0.50", "Hf6 1.80 -1.27 -2.39", "O7 0.02 0.19 -1.78", "Hf8 -1.31 -3.13 -2.47", "O9 2.82 -2.25 -4.22", "F -1.37 1.43 -0.41", "F 0.62 1.46 0.87", "O 3.40 -2.14 -1.62", "O 2.29 0.50 -3.16", "O -2.68 -1.91 -1.72", "O -2.68 -4.49 -3.15", "Hf 4.19 -1.19 -5.31", "O -0.23 -4.61 -1.52", "O 0.33 -2.23 -3.51", "Hf 1.42 -3.68 -4.94", "O -2.04 -2.43 -4.41", "Hf -1.36 1.81 -2.63", "O -0.29 0.52 -4.21", "O -2.37 3.27 -1.76", "Hf 4.12 -3.68 -2.61", "O 2.38 -4.55 -3.09", "O 5.39 -2.32 -3.61", "O 0.05 -4.93 -4.13", "O 2.63 0.09 -5.79", "O 3.35 -2.03 -7.06", "O 0.66 -2.24 -6.22", "O 4.81 0.65 -1.49", "O 2.69 -5.02 -5.76", "O -2.89 0.60 -3.08", "O 0.18 2.96 -3.45", "O 4.98 0.24 -4.08"]}, "run_times": ["the ground state of a slab in VASP, in PBEsol and then r²SCAN and then HSE06, with its answer to a field (103 atoms): 1,452 s on 16 vCPUs (AMD EPYC).", "a core hole of a slab in VASP, in PBEsol and then r²SCAN and then HSE06, 9 runs (103 atoms): 847 to 3,891 s each on 16 vCPUs (AMD EPYC, Intel Xeon).", "a core hole of a slab in VASP, in r²SCAN and then HSE06 (103 atoms): 1,587 s on 16 vCPUs (Intel Xeon)."]}